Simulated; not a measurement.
{"series": "Pt(MeCp)(CH3)3* → Pt(CH3)3* + (MeCp)* (MeCp is methylcyclopentadienyl, C6H7), on the clean faces of conductors", "what_changes": "the face", "about": "These values are gathered from the members' own records, and the series may have further members that aren't given here. A pair of members is compared in the methods that have both. The methods disagree on it if two put it in opposite orders, each by more than any stated margin, and it's otherwise too close to tell if one is within that margin. Signs are counted likewise. A percentage is null where the mean size is within the margin. Agreement between methods doesn't show that they're right.", "quantities": [{"quantity": "the reaction's energy, in eV", "methods_and_checks": ["Plane-wave PAW DFT. rev-vdW-DF2 made the structures and vibrations, from starts that learned potentials proposed, and r²SCAN+rVV10, optB88-vdW and RPBE are single points on those structures. optB88-vdW is close kin to rev-vdW-DF2, so their agreement shows little, and RPBE has no dispersion, so it binds large fragments too weakly. A star marks what is adsorbed. Each fragment is alone in its cell on a clean face, where a film that grows is crowded and rough. Energies are electronic, with no zero-point energy unless they say so. Against 9 binding energies of H, O and small molecules on Ru, Rh and Ir, derived from measurements, the mean absolute error was 0.33 eV (29% of the mean size) in rev-vdW-DF2, 0.49 (43%) in r²SCAN+rVV10, 0.33 (29%) in optB88-vdW and 0.29 (25%) in RPBE. In rev-vdW-DF2, all of them were too strong. RPBE's error is mostly that of NH₃ and two alkanes, which it binds too weakly or not at all. In rev-vdW-DF2, 7 differences between them of over 0.2 eV (0.61 on average) were 25% off, and 100% had the right sign. So rev-vdW-DF2 missed our pass mark (0.2 eV and 25%, with differences under 50% off and 85% right in sign). Trends between faces are barely tested. No measured case had a halogen, a precursor or a large ligand, or was on Mo or a compound. In all 26 whole reactions that were checked against tabulated enthalpies (of metal halides, carbonyls and RuO₄), all four methods put the way from the gaseous precursor to the film too far uphill, by a mean 1.6 to 1.9 eV a molecule (47% to 57% of the mean size). Their spread doesn't show this error, and how it's shared among the steps is unknown."], "members": [{"member": "Pt(111)", "note": "Pt(MeCp)(CH3)3* is taken as it lands from the gas, with no full bond from its Pt to the slab. A form with one may be much lower, and may be the one in which it lands on another face.", "rev-vdW-DF2": -2.26, "r²SCAN+rVV10": -2.55, "optB88-vdW": -2.19, "RPBE": -1.66}, {"member": "PtSi(011)", "note": "Pt(MeCp)(CH3)3* is taken as it lands from the gas, with no full bond from its Pt to the slab. A form with one may be much lower, and may be the one in which it lands on another face.", "rev-vdW-DF2": -1.91, "r²SCAN+rVV10": -2.21, "optB88-vdW": -1.79, "RPBE": -1.54}], "agreement": {"margin": 0.05, "all methods but RPBE": {"on_each_member's_sign": {"agree": 2, "disagree": 0}, "on_each_pair's_order": {"agree": 1, "disagree": 0}}, "all methods": {"on_each_member's_sign": {"agree": 2, "disagree": 0}, "on_each_pair's_order": {"agree": 1, "disagree": 0}}, "r²SCAN+rVV10 against rev-vdW-DF2": {"on_each_member's_sign": {"agree": 2, "disagree": 0}, "on_each_pair's_order": {"agree": 1, "disagree": 0}, "mean_difference": -0.295, "mean_absolute_difference_as_percent_of_the_mean_size": 14.1, "mean_absolute_difference_in_changes_between_members_as_percent_of_their_mean_size": 2.9}, "optB88-vdW against rev-vdW-DF2": {"on_each_member's_sign": {"agree": 2, "disagree": 0}, "on_each_pair's_order": {"agree": 1, "disagree": 0}, "mean_difference": 0.095, "mean_absolute_difference_as_percent_of_the_mean_size": 4.6, "mean_absolute_difference_in_changes_between_members_as_percent_of_their_mean_size": 14.3}, "RPBE against rev-vdW-DF2": {"on_each_member's_sign": {"agree": 2, "disagree": 0}, "on_each_pair's_order": {"agree": 1, "disagree": 0}, "mean_difference": 0.485, "mean_absolute_difference_as_percent_of_the_mean_size": 23.3, "mean_absolute_difference_in_changes_between_members_as_percent_of_their_mean_size": 65.7}}}, {"quantity": "the barrier, as the rise from the reactants to the highest of them, the top and the products, in eV", "methods_and_checks": ["Plane-wave PAW DFT. rev-vdW-DF2 made the structures and vibrations, from starts that learned potentials proposed, and r²SCAN+rVV10, optB88-vdW and RPBE are single points on those structures. optB88-vdW is close kin to rev-vdW-DF2, so their agreement shows little, and RPBE has no dispersion, so it binds large fragments too weakly. A star marks what is adsorbed. Each fragment is alone in its cell on a clean face, where a film that grows is crowded and rough. Energies are electronic, with no zero-point energy unless they say so. Against 15 barriers of small molecules on Ru, Rh, Ir and NiAl, derived from measurements (three are those of functionals that match molecular beams, one of them RPBE), the mean absolute error was 0.41 eV (46% of the mean size) in rev-vdW-DF2, 0.50 (55%) in r²SCAN+rVV10, 0.35 (39%) in optB88-vdW and 0.16 (18%) in RPBE. On average rev-vdW-DF2 put the 7 from the gas 0.56 eV (77%) too low, the 5 splittings on the surface 0.29 eV (31%) too low and the 3 recombinations 0.28 eV (22%) too high. In rev-vdW-DF2, 29 differences between them of over 0.2 eV (0.87 on average) were 58% off, and 86% had the right sign. So rev-vdW-DF2 missed our pass mark (0.2 eV and 25%, with differences under 50% off and 85% right in sign). RPBE met it. Trends between faces are barely tested. No measured case had a halogen, a precursor or a large ligand, or was on Mo or a silicide. In all 26 whole reactions that were checked against tabulated enthalpies (of metal halides, carbonyls and RuO₄), all four methods put the way from the gaseous precursor to the film too far uphill, by a mean 1.6 to 1.9 eV a molecule (47% to 57% of the mean size). Their spread doesn't show this error, and how it's shared among the steps is unknown."], "members": [{"member": "Pt(111)", "note": "Pt(MeCp)(CH3)3* is taken as it lands from the gas, with no full bond from its Pt to the slab. A form with one may be much lower, and may be the one in which it lands on another face.", "rev-vdW-DF2": 0.48, "r²SCAN+rVV10": 0.44, "optB88-vdW": 0.44, "RPBE": 0.64}, {"member": "PtSi(011)", "note": "Further bonds part past its top. Pt(MeCp)(CH3)3* is taken as it lands from the gas, with no full bond from its Pt to the slab. A form with one may be much lower, and may be the one in which it lands on another face.", "rev-vdW-DF2": 0.78, "r²SCAN+rVV10": 0.76, "optB88-vdW": 0.8, "RPBE": 0.99}], "agreement": {"margin": 0.05, "all methods but RPBE": {"on_each_member's_sign": {"agree": 2, "disagree": 0}, "on_each_pair's_order": {"agree": 1, "disagree": 0}}, "all methods": {"on_each_member's_sign": {"agree": 2, "disagree": 0}, "on_each_pair's_order": {"agree": 1, "disagree": 0}}, "r²SCAN+rVV10 against rev-vdW-DF2": {"on_each_member's_sign": {"agree": 2, "disagree": 0}, "on_each_pair's_order": {"agree": 1, "disagree": 0}, "mean_difference": -0.03, "mean_absolute_difference_as_percent_of_the_mean_size": 4.8, "mean_absolute_difference_in_changes_between_members_as_percent_of_their_mean_size": 6.7}, "optB88-vdW against rev-vdW-DF2": {"on_each_member's_sign": {"agree": 2, "disagree": 0}, "on_each_pair's_order": {"agree": 1, "disagree": 0}, "mean_difference": -0.01, "mean_absolute_difference_as_percent_of_the_mean_size": 4.8, "mean_absolute_difference_in_changes_between_members_as_percent_of_their_mean_size": 20.0}, "RPBE against rev-vdW-DF2": {"on_each_member's_sign": {"agree": 2, "disagree": 0}, "on_each_pair's_order": {"agree": 1, "disagree": 0}, "mean_difference": 0.185, "mean_absolute_difference_as_percent_of_the_mean_size": 29.4, "mean_absolute_difference_in_changes_between_members_as_percent_of_their_mean_size": 16.7}}}]}